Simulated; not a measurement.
{"formula": "IrAsS4", "space_group": "C2/m", "property": "orbital make-up of the electronic states", "method": {"name": "r²SCAN+rVV10, with Löwdin's projections of the states", "program": "our DFT code", "known_error": "In our tests on 61 crystals, our DFT code and VASP agreed within 0.05 eV on a centre and 1 point on a share nine times in ten, but another choice of orbitals often changes a share by 10 to 60% of itself, and typically moves a centre by 0.1 eV, or by 0.3 for an early metal's d and 0.7 for a metal's p."}, "notes": ["Our DFT code projects the states on free atoms' orbitals, made orthogonal by Löwdin's method, and our own script averages over energy, so counts and shares are approximate.", "A shell's centre is the mean energy of the middle 80% of its filled states, over all its element's atoms, and its marks are the means around their 10% and 90% points. Its count includes its share of the bonds, so a formally empty shell has one too.", "Energies are from the valence-band top, and states are counted down to −12 eV, or −17 for As 4s, As 4p and S 3p. A shell may have gaps between its marks, so its centre is a mean and needn't be a level. Weight in a distant band can pull a mark far out, and the centre too.", "The shares of the highest filled and the lowest empty state are means over any states that are degenerate with them. Those within 0.3 eV can differ, since a flatter band nearby can outweigh that state.", "The rest of the states lies in shells that aren't named, such as most elements' outer s, or in no orbital, as between the atoms. Most metals' empty p shells aren't projected on, so their neighbours' counts and shares take in part of that weight.", "These states are calculated without spin–orbit coupling, which would split Ir 5d."], "caution": "The crystal's structure or ground state is in some doubt; see the notes after the results.", "structure": {"cell": {"a": 12.405, "b": 3.495, "c": 5.981, "beta": 117.17}, "sites": [["Ir", "2a", 0, 0, 0], ["As", "2d", 0, 0.5, 0.5], ["S", "4i", 0.1213, 0, 0.7916], ["S", "4i", 0.3877, 0, 0.7281]], "relaxed_in": "r²SCAN+rVV10", "starting_structure": "a calculated one from the Alexandria database"}, "values": {"filled_shells": {"Ir 5d": {"electrons_per_atom": 7.5, "centre_eV": -3.07, "lower_mark_eV": -5.9, "upper_mark_eV": -0.7}, "As 4s": {"electrons_per_atom": 1.6, "centre_eV": -11.87, "lower_mark_eV": -16.1, "upper_mark_eV": -5.4}, "As 4p": {"electrons_per_atom": 2.7, "centre_eV": null, "lower_mark_eV": null, "upper_mark_eV": -2.0}, "S 3p": {"electrons_per_atom": 4.4, "centre_eV": -3.43, "lower_mark_eV": -6.6, "upper_mark_eV": -0.9}}, "shares_within_0.3_eV_of_the_valence_band_top_percent": {"S 3p": 61, "Ir 5d": 35, "As 4p": 1, "the rest": 3}, "shares_within_0.3_eV_of_the_conduction_band_bottom_percent": {"S 3p": 65, "As 4s": 23, "Ir 5d": 5, "As 4p": 1, "the rest": 5}, "shares_of_the_highest_filled_state_percent": {"S 3p": 52, "Ir 5d": 45, "the rest": 3}, "shares_of_the_lowest_empty_state_percent": {"S 3p": 69, "As 4s": 25, "the rest": 5}}, "ground_state": {"method": "r²SCAN+rVV10", "program": "our DFT code", "energy_above_hull_meV_per_atom": 9, "magnetic_order": "none"}, "notes_on_the_results": {"notes": ["Part of As 4p lies far down, among the s bands, which pull its lower mark down to −13.8 eV, and can pull its centre too, which comes out at −6.59 eV, so neither is given as a value.", "The remaining notes are on the crystal's structure and ground state.", "In r²SCAN+rVV10, a gap as narrow as this crystal's is often half the real one, or less."]}, "run_times": {"this_property": ["Our DFT code, r²SCAN+rVV10 single point with density of states (6 atoms, 486 k-points, 3,179-point k-mesh for the density of states): 21 s on 16 vCPUs (AMD EPYC)."]}}